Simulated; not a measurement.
{"formula": "Cs6Si2OS6", "space_group": "P2_1/c", "property": "electric field gradients and quadrupole couplings", "method": {"name": "r²SCAN+rVV10", "program": "dft", "known_error": "In our tests on 74 crystals, 83 quadrupole couplings of various elements lay typically 10% from the measured ones, and within 25% four times in five, though small ones can be far off."}, "notes": ["The gradients are for atoms at rest. Vzz is the tensor's principal value of largest size. A coupling is the size of eQVzz/h, for the isotope's tabulated quadrupole moment Q (Stone, IAEA, INDC(NDS)-0833, 2021). A site's number counts its element's sites in the structure's order.", "The remaining notes are on the crystal's structure and ground state.", "The gap in r²SCAN+rVV10 is typically 20 to 30% too narrow, by our tests."], "caution": "Some of these results are doubtful; see the notes after them.", "values": {"sites": {"Cs1": {"Vzz_1e21_V_per_m2": 9.58, "asymmetry": 0.99, "isotope": "133Cs", "quadrupole_coupling_size_MHz": 0.795, "highest_NQR_line_MHz": 0.152}, "Cs2": {"Vzz_1e21_V_per_m2": -8.02, "asymmetry": 0.81, "isotope": "133Cs", "quadrupole_coupling_size_MHz": 0.665, "highest_NQR_line_MHz": 0.133}, "Cs3": {"Vzz_1e21_V_per_m2": -9.97, "asymmetry": 0.43, "isotope": "133Cs", "quadrupole_coupling_size_MHz": 0.827, "highest_NQR_line_MHz": 0.174}, "Si": {"Vzz_1e21_V_per_m2": 0.83, "asymmetry": 0.13}, "O": {"Vzz_1e21_V_per_m2": 9.97, "asymmetry": 0.09, "Vzz_axis": "towards a neighbouring Si", "isotope": "17O", "quadrupole_coupling_size_MHz": 6.17, "highest_NQR_line_MHz": 1.85}, "S1": {"Vzz_1e21_V_per_m2": 10.8, "asymmetry": 0.17, "isotope": "33S", "quadrupole_coupling_size_MHz": 18.0, "highest_NQR_line_MHz": 9.07}, "S2": {"Vzz_1e21_V_per_m2": 10.7, "asymmetry": 0.15, "isotope": "33S", "quadrupole_coupling_size_MHz": 18.0, "highest_NQR_line_MHz": 9.05}, "S3": {"Vzz_1e21_V_per_m2": 10.6, "asymmetry": 0.05, "isotope": "33S", "quadrupole_coupling_size_MHz": 17.8, "highest_NQR_line_MHz": 8.9}}}, "structure": {"cell": {"a": 9.161, "b": 12.497, "c": 8.968, "beta": 111.08}, "sites": [["Cs", "4e", 0.0543, 0.2213, 0.6998], ["Cs", "4e", 0.2685, 0.5602, 0.2687], ["Cs", "4e", 0.4951, 0.1719, 0.4957], ["Si", "4e", 0.1748, 0.5105, 0.6396], ["O", "2a", 0, 0, 0], ["S", "4e", 0.1566, 0.0176, 0.3664], ["S", "4e", 0.2508, 0.6692, 0.6217], ["S", "4e", 0.3176, 0.1079, 0.089]], "relaxed_in": "r²SCAN+rVV10", "starting_structure": "a guess, made by putting other elements into another crystal's structure, and relaxing or resizing it with learned potentials"}, "ground_state": {"method": "r²SCAN+rVV10", "program": "dft", "energy_above_hull_meV_per_atom": 0, "magnetic_order": "none"}, "notes_on_the_results": {"notes": ["Among the atoms of O, Vzz lies along 2 different directions.", "By Löwdin's projections, O's p orbital along the axis of Vzz holds 1.56 electrons, and the two across it 1.81 each on average. These counts move charge from anions to cations, so they compare only between sites with like neighbours, and to about 0.03 electron. In our tests such counts followed large changes of a gradient, but not always those of about 10%.", "Where the asymmetry is near 1, Vzz's sign and axis say little."]}, "run_times": {"this_property": ["r²SCAN+rVV10 single point with electric field gradients (30 atoms, 48 k-points): 73 s on 16 vCPUs (Intel Xeon).", "r²SCAN+rVV10 single point (30 atoms, 48 k-points): 69 s on 16 vCPUs (Intel Xeon).", "Together these used 38 vCPU-minutes."]}}